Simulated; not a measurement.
{"formula": "C13H11N3O", "space_group": "P-1", "property": "refractive index and optical absorption", "method": {"name": "r²SCAN+rVV10 by independent particles, moved to HSE06's gap, without excitons, local fields, phonons or spin–orbit coupling", "program": "dft", "known_error": "In our tests on three crystals of molecules or rare-gas atoms the refractive index was 6 to 9% too high, partly because their relaxed cells are denser than the measured ones."}, "notes": ["Local fields, which are strong in a molecule or a molecular ion, would lower the index most along its bonds, and can halve the birefringence, though they hardly changed a carbonate's.", "The onsets rest on HSE06's gap, which is too narrow in such crystals, and leave out excitons, which lower a real edge and so take back much of that error, or reverse it. In our two tests, that gap lay 0.3 and 0.4 eV above the measured edge of absorption.", "Coordinates of k are in the reciprocal axes of the conventional cell.", "The remaining notes are on the crystal's structure and ground state.", "In a crystal of molecules, the gap in r²SCAN+rVV10 was typically 35 to 45% narrower than by G₀W₀ in our tests."], "structure": {"cell": {"a": 6.581, "b": 6.687, "c": 13.063, "alpha": 81.61, "beta": 84.72, "gamma": 66.98}, "sites": [["C", "2i", -0.0029, 0.3927, 0.3571], ["C", "2i", 0.0115, 0.1206, 0.1928], ["C", "2i", 0.0617, 0.2242, 0.009], ["C", "2i", 0.1145, 0.0203, 0.2937], ["C", "2i", 0.1124, 0.1489, 0.3699], ["C", "2i", 0.1479, 0.1251, 0.1049], ["C", "2i", 0.1725, 0.671, 1.0019], ["C", "2i", 0.2009, 0.2342, 0.9212], ["C", "2i", 0.2156, 0.7885, 0.8186], ["C", "2i", 0.2297, 0.7949, 0.311], ["C", "2i", 0.2287, 0.0393, 0.4588], ["C", "2i", 0.3354, 0.7034, 0.4035], ["C", "2i", 0.3807, 0.8005, 0.735], ["H", "2i", 0.0238, 0.4645, 0.279], ["H", "2i", 0.0554, 0.4638, 0.4124], ["H", "2i", 0.1817, 0.5569, 0.6298], ["H", "2i", 0.2371, 0.6942, 0.2517], ["H", "2i", 0.2354, 0.1337, 0.5187], ["H", "2i", 0.3257, 0.0494, 0.1123], ["H", "2i", 0.3319, 0.7909, 0.659], ["H", "2i", 0.3959, 0.959, 0.7318], ["H", "2i", 0.4231, 0.5273, 0.4198], ["H", "2i", 0.4656, 0.6049, 0.9175], ["H", "2i", 0.4573, 0.3272, 0.2486], ["O", "2i", 0.2651, 0.5658, 0.0829], ["N", "2i", 0.2956, 0.6927, 0.9128], ["N", "2i", 0.3173, 0.2435, 0.85], ["N", "2i", 0.3367, 0.8232, 0.4766]], "relaxed_in": "r²SCAN+rVV10", "starting_structure": "a measured one from the Crystallography Open Database"}, "values": {"refractive_index_at_long_wavelengths": 1.81, "electronic_permittivity": 3.29, "refractive_index_at_589_nm": 1.88, "refractive_index_at_589_nm_by_polarisation": {"at 20° from b": 1.69, "at 40° from a": 1.88, "at 20° from c": 2.05}, "birefringence_at_long_wavelengths": 0.308, "birefringence_at_589_nm": 0.366, "abbe_number": 16, "onset_of_direct_absorption_at_1_per_μm_eV": 3.69, "onset_above_band_gap_eV": 0.12, "onset_of_direct_absorption_at_10_per_μm_eV": 3.71, "direct_absorption_at_589_nm_per_μm": 0, "efficiency_of_an_ideal_solar_cell_0.5_μm_thick_by_direct_absorption_percent": 0.6}, "ground_state": {"method": "r²SCAN+rVV10", "program": "dft", "energy_above_hull_meV_per_atom": 202, "magnetic_order": "none"}, "notes_on_the_results": {"notes": ["Every transition is moved up by 0.78 eV, which makes the least direct gap 3.69 eV, as in HSE06. The band gap in HSE06 is 3.57 eV, and without phonons nothing is absorbed between the two.", "The transition across r²SCAN+rVV10's least direct gap, at a point near k = (0.46, 0.02, −0.34), is weak: its Kane energy 2|p|²/m is 0.40 eV, as a mean over polarisations. The first transition at that point whose mean Kane energy is 1 eV or more lies 1.69 eV higher. But absorption is strong just above that gap, so the transition across the least direct gap doesn't describe the edge.", "Some polarisation reaches 1 per μm at 3.69 eV, and at 4.86 eV all of them do, a spread of 1.17 eV. The first polarisation lies at 43° from c and the last at 34° from a, 28° apart. In between, the strongest absorption falls back to 1.0 per μm, at 4.68 eV.", "Up to 11 eV, the mean ε₂, smoothed by 0.1 eV, has 6 peaks, of which the lowest in energy and the most prominent are 2.9 at 3.9 eV, 3.7 at 5.5 eV, 3.9 at 6.1 eV and 2.2 at 9.2 eV."]}, "run_times": {"this_property": ["HSE06 single point with band energies (56 atoms, 24 k-points, bands at 5 k-points): 33 s on 32 vCPUs (AMD EPYC).", "r²SCAN+rVV10 single point with independent-particle optics (56 atoms, 40 k-points, 20-point k-mesh for the optics, 215 bands, k·p interpolation between the k-points): 97 s on 16 vCPUs (Intel Xeon).", "r²SCAN+rVV10 single point with independent-particle optics (56 atoms, 40 k-points, 1 k-point for the optics, 77 empty bands): 31 s on 16 vCPUs (AMD EPYC).", "Together these used 52 vCPU-minutes."]}}